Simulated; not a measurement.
{"property": "formation energy and charge levels of a defect in a 2D semiconductor or insulator", "host": "monolayer SnO (litharge type)", "formula": "SnO", "defect": "an adatom of Sn", "symbol": "Sn_ad", "series": ["Adatoms on monolayer SnO, with what is put in changing", "Monolayers with Sn as an adatom, with the host changing"], "method": "Plane-wave PAW DFT in our DFT code, on a free-standing monolayer that repeats only in its plane, with no symmetry and no vibrations. r²SCAN+rVV10 made 107 rough relaxations in a cell of 64 sites at one k-point, from different sites, remade bonds, random moves and net spins, and from the lowest neutral shapes among 120 relaxations in the learned potential PET-MAD and in another. r²SCAN+rVV10 relaxed the lowest few at each charge in the main cell of 100 sites at Γ, and HSE06, which has no dispersion here, relaxed the lowest few of those, and each charge's shape at the next. r²SCAN+rVV10 also tried HSE06's lowest. rev-vdW-DF2 relaxed only r²SCAN+rVV10's lowest, or failing that HSE06's. Each of these three functionals has its own lattice, which is held. Forces were brought under 0.025 eV/Å. The charges from −2 to +2 were tried. The screened hybrid is a single point on HSE06's structure. It is r²SCAN with a share of exact exchange that follows the sheet's calculated screening, from 21% at short range to 100% at long range. Spin–orbit coupling is only in the values that name it, which are single points with any moment along the normal. Each listed charge's lowest state in the main cell was tested by our DFT code's search for lower electronic states. A charged cell is corrected to a lone defect by our own form of the dielectric-slab correction (after Komsa and others, Phys. Rev. X 4, 031044), with r²SCAN+rVV10's static polarisabilities and the far atoms' potentials.", "lab_check_and_known_error": "This kind missed its lab check for levels, sites and ionisation energies, and passed it for the type of doping. The levels were measured by tunnelling in Mo and W dichalcogenides on substrates, while these sheets are free, and are themselves uncertain by 0.1 to 0.35 eV. With spin–orbit shifts added, HSE06's one-electron levels missed 21 measured depths by 0.30 eV on average (14% of the gap, against a mark of 10%), mostly by being shallower, and ordered 87% of clearly different pairs rightly. Its charge transition levels missed 12 by 0.29 eV (15%), the screened hybrid's by 0.27 (14%), and both ordered only 55% rightly. HSE06 had the measured type of doping in 24 of 26 cases, and the site, shape or spin in 10 of 14, some of them measured on thicker crystals, and two hosts' ionisation energies missed by 3% on average. Before doubtful measurements were set aside those were 25 of 29, 10 of 15 and, for three hosts, 6%. No formation energy was checked against a measurement. In r²SCAN+rVV10, and mostly in Mo and W dichalcogenides, a cell about twice as large moved formation energies and levels by 0.02 eV on average (under 1% of the mean energy or gap), though a shallow carrier's can move by 0.2. In that functional VASP repeated 49 formation energies to 0.02 eV on average (0.7% of their mean size), and 99 levels to under 0.01 eV (0.3% of the gap). In 59 cases from across this kind, a search with three times the starts found an HSE06 state that was over 0.1 eV lower (4% of a typical gap) at 10 of 195 charges, by up to 0.85 eV, though at none in a Mo or W dichalcogenide.", "definitions": "A defect counts as named while its guests stay near their sites and no other atom leaves its own by most of a bond. Other defects of the same atoms, such as swaps, weren't searched in full. Charge transition levels are thermodynamic, between the lowest shapes and spins found at each charge, and include the weakly screened energy of charging a sheet in vacuum. Of the band gaps, only the screened hybrid's and G₀W₀'s have that energy too, so a level just beyond another method's edge (a negative depth) can be inside a free sheet's gap. The screened hybrid's depths can be a few tenths of an eV too large, as its gap is mostly wider than G₀W₀'s and lacks spin–orbit coupling. A substrate or a dielectric would narrow the gap, and make donors and acceptors shallower. A carrier spreads over the cell if its mean weight on the outer half of the atoms is over 60% of that on all. A charge that is only such a carrier isn't counted, and a method that doesn't hold a charge has no value for its levels. A defect that is positive at mid-gap acts as a donor, and one that is negative as an acceptor, while a neutral one may still be a deep trap. There two charges are given where a level lies within 0.1 eV, and a neutral defect's spread carrier counts as given up. The screening length is 2π times the in-plane polarisability. One-electron levels are Kohn–Sham eigenvalues above that method's valence band, aligned by the far atoms with no charge correction. They're among the ten bands on either side of the last filled one, less those that spread over the cell. Without spin or spin–orbit coupling each holds two electrons. HSE06's solid reservoirs have r²SCAN+rVV10's cells, which are scaled to its own minimum unless they hold layers, chains or molecules. In a limit that is rich in one of the host's elements, the monolayer sets the other's, and no further compound is considered. A method in which the monolayer is unstable against its elements has no such limits. Heights count from the bent sheet, and nearest atoms are in Å from the defect's middle, with z along the normal. Moments are Hirshfeld's. A small v is a vacancy.", "notes": ["The defects' structures include a slight distortion of the whole sheet.", "Sn_ad(+2) bends or strains the whole cell, so its energy depends on the cell's size.", "The charge -3 wasn't tried, and may be stable too.", "In the screened hybrid the charge +2 isn't listed as stable, since it's the lowest only at Fermi levels where the perfect sheet itself traps carriers, or within 0.05 eV of those.", "In HSE06 the charge +2 is stable over less than 0.15 eV, which is within the method's error.", "In HSE06 and the screened hybrid the charge -2 is stable over less than 0.15 eV, which is within the method's error."], "host_values": {"lattice_constants_Å": {"HSE06": [3.778], "r²SCAN+rVV10": [3.755], "rev-vdW-DF2": [3.815]}, "bonds_in_HSE06_Å": {"Sn–O": [2.22]}, "band_gap_eV": {"HSE06": 3.99, "screened hybrid": 5.62, "r²SCAN+rVV10": 3.42, "rev-vdW-DF2": 3.05, "r²SCAN+rVV10 with spin–orbit coupling": 3.41, "G₀W₀ from r²SCAN, on HSE06's structure": 5.5}, "valence_band_from_the_vacuum_eV": {"HSE06": -6.1, "screened hybrid": -7.05, "r²SCAN+rVV10": -5.85, "rev-vdW-DF2": -5.58, "r²SCAN+rVV10 with spin–orbit coupling": -5.86}, "static_screening_length_in_r²SCAN+rVV10_Å": 35.6, "carriers_trapped_by_the_perfect_sheet": {"about": "In the same cells and methods, the sheet with no defect was searched for a pair of holes or of electrons that traps itself, from joined atoms and broken bonds, and in HSE06 for a single carrier, from a few distortions. A positive depth means that they are lower trapped than in the band, and a negative one that the state is metastable. No barrier to trapping was calculated, and none of this was checked against a measurement.", "states": [{"carriers": "an electron", "structure_in_HSE06": "Of the host's atoms, these have drawn apart: O–Sn from 2.22 to 3.40 Å (×2). The sheet bends by 0.2 Å across the cell. The largest moment is 0.62 μB, on Sn.", "transition": "(0/-1)", "below_the_conduction_band_eV": {"HSE06": 0.28, "screened hybrid": 0.99}}, {"carriers": "two electrons", "structure_in_HSE06": "Of the host's atoms, these have drawn together: Sn–Sn from 3.78 to 2.96 Å. Of the host's atoms, these have drawn apart: O–Sn from 2.22 to 3.37 Å (×2) and O–Sn from 2.22 to 3.41 Å (×2). The sheet bends by 0.2 Å across the cell.", "transition": "(0/-2)", "below_the_conduction_band_eV": {"HSE06": 0.14, "screened hybrid": 0.84, "r²SCAN+rVV10": -0.21}}, {"carriers": "a hole", "structure_in_HSE06": "No bond is made or broken. The largest moment is 0.52 μB, on Sn.", "transition": "(+1/0)", "above_the_valence_band_eV": {"HSE06": 0.01, "screened hybrid": 0.78}}, {"carriers": "two holes", "structure_in_HSE06": "One O lies 0.25 Å from the sheet's middle plane, with 1 O at 1.45 Å and 2 Sn at 2.18 and 2.20 Å. A site of O is empty, and around it Sn–Sn is 3.74, 3.85, 3.89, 4.02, 4.16 and 4.33 Å, against 3.54 and 3.78 Å in the perfect sheet. Of the host's atoms, these have drawn apart: O–Sn from 2.22 to 2.68 Å and O–Sn from 2.22 to 2.90 Å. The sheet bends by 0.3 Å across the cell.", "transition": "(+2/0)", "above_the_valence_band_eV": {"HSE06": -1.02, "screened hybrid": -0.39, "r²SCAN+rVV10": -1.55}}]}, "formation_energy_eV_per_formula_unit": {"HSE06": -2.35, "r²SCAN+rVV10": -2.63, "rev-vdW-DF2": -2.62}}, "formation_energy_when_neutral_eV": {"from α-Sn": {"HSE06": 1.77, "r²SCAN+rVV10": 1.98, "rev-vdW-DF2": 1.89}, "Sn-rich": {"HSE06": 1.77, "r²SCAN+rVV10": 1.98, "rev-vdW-DF2": 1.89}, "O-rich": {"HSE06": 4.12, "r²SCAN+rVV10": 4.61, "rev-vdW-DF2": 4.52}}, "energy_released_as_the_free_neutral_atom_joins_the_sheet_eV": {"HSE06": 1.38, "r²SCAN+rVV10": 1.48, "rev-vdW-DF2": 1.4}, "charge_with_the_Fermi_level_at_mid_gap": {"HSE06": "0", "screened hybrid": "0", "r²SCAN+rVV10": "0", "rev-vdW-DF2": "0"}, "charges_stable_within_the_gap": {"HSE06": [2, 1, 0, -1, -2], "screened hybrid": [1, 0, -1, -2]}, "charge_transition_levels": [{"transition": "(+2/+1)", "from_the_vacuum_eV": {"HSE06": -5.9, "screened hybrid": -6.24, "r²SCAN+rVV10": -6.04, "rev-vdW-DF2": -5.82, "r²SCAN+rVV10 with spin–orbit coupling": -6.06}, "above_the_valence_band_eV": {"HSE06": 0.2, "screened hybrid": 0.82, "r²SCAN+rVV10": -0.19, "rev-vdW-DF2": -0.24, "r²SCAN+rVV10 with spin–orbit coupling": -0.2}, "below_the_conduction_band_eV": {"HSE06": 3.79, "screened hybrid": 4.8, "r²SCAN+rVV10": 3.61, "rev-vdW-DF2": 3.28, "r²SCAN+rVV10 with spin–orbit coupling": 3.6}, "notes_on_the_results": {"caution": ["In HSE06 and the screened hybrid the perfect sheet's own level for trapped holes is deeper than this one or within 0.2 eV of it, so in this step the defect holds them little better, if at all."]}}, {"transition": "(+1/0)", "from_the_vacuum_eV": {"HSE06": -4.37, "screened hybrid": -4.38, "r²SCAN+rVV10": -4.32, "rev-vdW-DF2": -4.32, "r²SCAN+rVV10 with spin–orbit coupling": -4.35}, "above_the_valence_band_eV": {"HSE06": 1.73, "screened hybrid": 2.67, "r²SCAN+rVV10": 1.53, "rev-vdW-DF2": 1.26, "r²SCAN+rVV10 with spin–orbit coupling": 1.51}, "below_the_conduction_band_eV": {"HSE06": 2.26, "screened hybrid": 2.95, "r²SCAN+rVV10": 1.89, "rev-vdW-DF2": 1.78, "r²SCAN+rVV10 with spin–orbit coupling": 1.89}}, {"transition": "(0/-1)", "from_the_vacuum_eV": {"HSE06": -3.15, "screened hybrid": -3.33, "r²SCAN+rVV10": -3.32, "rev-vdW-DF2": -3.26, "r²SCAN+rVV10 with spin–orbit coupling": -3.33}, "above_the_valence_band_eV": {"HSE06": 2.95, "screened hybrid": 3.73, "r²SCAN+rVV10": 2.53, "rev-vdW-DF2": 2.33, "r²SCAN+rVV10 with spin–orbit coupling": 2.53}, "below_the_conduction_band_eV": {"HSE06": 1.04, "screened hybrid": 1.89, "r²SCAN+rVV10": 0.89, "rev-vdW-DF2": 0.72, "r²SCAN+rVV10 with spin–orbit coupling": 0.88}}, {"transition": "(-1/-2)", "from_the_vacuum_eV": {"HSE06": -2.47, "screened hybrid": -2.53, "r²SCAN+rVV10": -2.43, "rev-vdW-DF2": -2.41, "r²SCAN+rVV10 with spin–orbit coupling": -2.46}, "above_the_valence_band_eV": {"HSE06": 3.63, "screened hybrid": 4.52, "r²SCAN+rVV10": 3.42, "rev-vdW-DF2": 3.17, "r²SCAN+rVV10 with spin–orbit coupling": 3.4}, "below_the_conduction_band_eV": {"HSE06": 0.36, "screened hybrid": 1.1, "r²SCAN+rVV10": 0.0, "rev-vdW-DF2": -0.12, "r²SCAN+rVV10 with spin–orbit coupling": 0.0}, "notes_on_the_results": {"caution": ["In HSE06 and the screened hybrid the perfect sheet's own level for trapped electrons is deeper than this one or within 0.2 eV of it, so in this step the defect holds them little better, if at all."]}}], "agreement_of_the_methods": "HSE06, r²SCAN+rVV10 and rev-vdW-DF2 agree on the sign of the formation energy from the elements, and span 0.21 eV, or 11% of the largest. HSE06, screened hybrid, r²SCAN+rVV10 and rev-vdW-DF2 agree on its charge at mid-gap. From the vacuum, the 4 functionals' (+2/+1) levels span 0.42 eV, or 11% of HSE06's gap. From the vacuum, the 4 functionals' (+1/0) levels span 0.06 eV, or 2% of HSE06's gap. From the vacuum, the 4 functionals' (0/-1) levels span 0.18 eV, or 5% of HSE06's gap. From the vacuum, the 4 functionals' (-1/-2) levels span 0.12 eV, or 3% of HSE06's gap.", "states": [{"charge": 2, "method": "HSE06", "net_spin_μB": 0, "structure": "One Sn lies 1.94 Å beyond the sheet's outer plane of atoms, in line with a site of Sn on the sheet's far side along the normal, with 4 Sn at 3.20 Å. The sheet bends by 0.6 Å across the cell.", "Bader_charges_e": ["Sn +0.60"], "one_electron_levels_in_the_gap_eV": {"HSE06": ["2.12: empty, 81% on Sn, 19% on O", "3.06 (×2): empty, 81% on Sn, 19% on O", "3.86: empty, 69% on Sn, 31% on O"], "r²SCAN+rVV10 with spin–orbit coupling": ["1.47 (×2): empty", "2.34 (×2): empty", "2.50 (×2): empty", "3.19 (×2): empty"]}, "charge_correction_eV": 3.12, "nearest_atoms": ["Sn 0.00 0.00 2.49", "Sn 1.62 -1.81 0.42", "Sn 1.81 1.63 0.42", "Sn -1.82 -1.62 0.42", "Sn -1.64 1.83 0.43"]}, {"charge": 1, "method": "HSE06", "net_spin_μB": 1, "structure": "One Sn lies 2.27 Å beyond the sheet's outer plane of atoms, in line with a site of O along the normal, with 2 Sn at 2.95 Å. The sheet bends by 0.3 Å across the cell.", "largest_moments_μB": ["Sn 0.76", "Sn 0.06", "Sn 0.06"], "Bader_charges_e": ["Sn +0.26"], "one_electron_levels_in_the_gap_eV": {"HSE06": ["0.87: up, filled, 91% on Sn, 9% on O", "3.28: up, empty, 77% on Sn, 23% on O", "3.61: up, empty, 83% on Sn, 17% on O", "3.90: up, empty, 71% on Sn, 29% on O", "2.61: down, empty, 88% on Sn, 12% on O", "3.39: down, empty, 76% on Sn, 24% on O", "3.79: down, empty, 82% on Sn, 18% on O"], "r²SCAN+rVV10 with spin–orbit coupling": ["0.69: filled", "2.07: empty", "2.64: empty", "2.74: empty", "3.05: empty", "3.21: empty", "3.32 (×2): empty"]}, "charge_correction_eV": 0.79, "nearest_atoms": ["Sn 0.00 0.00 3.19", "Sn 1.64 -0.06 0.73", "Sn -1.64 0.10 0.73", "O -0.01 0.02 -0.65", "O -1.83 -1.86 -0.13", "O 1.82 1.90 -0.13", "O 1.67 -2.00 -0.19", "O -1.65 2.05 -0.17"]}, {"charge": 0, "method": "HSE06", "net_spin_μB": 0, "structure": "One Sn lies 2.07 Å beyond the sheet's outer plane of atoms, with 3 Sn at 2.92, 2.94 and 3.18 Å. Of the host's atoms, these have drawn apart: O–Sn from 2.22 to 2.75 Å, O–Sn from 2.22 to 3.39 Å and O–Sn from 2.22 to 3.42 Å. The sheet bends by 0.2 Å across the cell.", "Bader_charges_e": ["Sn +0.05"], "one_electron_levels_in_the_gap_eV": {"HSE06": ["1.21: filled, 87% on Sn, 13% on O", "3.33: empty, 77% on Sn, 23% on O", "3.52: empty, 79% on Sn, 21% on O", "3.77: empty, 75% on Sn, 25% on O"], "r²SCAN+rVV10 with spin–orbit coupling": ["0.17 (×2): filled", "1.08 (×2): filled", "2.72 (×2): empty", "2.92 (×2): empty", "3.18 (×2): empty"]}, "nearest_atoms": ["Sn 0.00 0.00 3.03", "Sn -1.55 0.94 0.74", "Sn 1.75 0.61 0.74", "Sn -1.44 -2.42 1.55", "O 0.06 0.70 -0.64", "O -1.90 -1.06 -0.09"], "next_states_found": [{"higher_by_eV": {"HSE06": 0.22}, "net_spin_μB": 0, "structure": "One Sn lies 2.24 Å beyond the sheet's outer plane of atoms, in line with a site of O along the normal, with 2 Sn at 2.87 Å. The sheet bends by 0.3 Å across the cell."}, {"higher_by_eV": {"HSE06": 0.23}, "net_spin_μB": 0, "structure": "One Sn lies 0.80 Å beyond the sheet's outer plane of atoms, bridging two atoms, with 2 O at 2.17 and 2.19 Å and 4 Sn at 2.92, 3.29 and 3.31 (×2) Å. One Sn lies 0.80 Å beyond the sheet's outer plane of atoms, bridging two atoms, with 2 O at 2.17 and 2.19 Å and 4 Sn at 2.92, 3.29 and 3.31 (×2) Å. A site of Sn is empty, and around it O–O is 2.73 (×2) and 2.93 (×2) Å, against 2.67 Å in the perfect sheet. The sheet bends by 0.4 Å across the cell."}]}, {"charge": -1, "method": "HSE06", "net_spin_μB": 1, "structure": "One Sn lies 2.32 Å beyond the sheet's outer plane of atoms, bridging two atoms, with 2 Sn at 2.85 and 3.04 Å. Of the host's atoms, these have drawn apart: O–Sn from 2.22 to 3.37 Å and O–Sn from 2.22 to 3.38 Å. The sheet bends by 0.2 Å across the cell.", "largest_moments_μB": ["Sn 0.61", "Sn 0.11", "Sn 0.08", "Sn 0.07"], "Bader_charges_e": ["Sn -0.19"], "one_electron_levels_in_the_gap_eV": {"HSE06": ["0.15: up, filled, 60% on Sn, 40% on O", "1.53: up, filled, 88% on Sn, 12% on O", "1.84: up, filled, 88% on Sn, 12% on O", "3.68: up, empty, 77% on Sn, 23% on O", "0.06: down, filled, 60% on Sn, 40% on O", "0.17: down, filled, 61% on Sn, 39% on O", "1.69: down, filled, 88% on Sn, 12% on O", "3.11: down, empty, 85% on Sn, 15% on O", "3.76: down, empty, 76% on Sn, 24% on O"], "r²SCAN+rVV10 with spin–orbit coupling": ["0.09 (×2): filled", "0.20 (×2): filled", "1.40: filled", "1.53: filled", "1.67: filled", "2.62: empty", "3.11: empty", "3.18: empty"]}, "charge_correction_eV": 0.78, "nearest_atoms": ["Sn 0.00 0.00 3.47", "Sn -0.91 1.15 1.02", "Sn -0.88 -2.25 1.63", "Sn 2.66 1.02 1.13", "O -1.20 -0.79 0.01"], "next_states_found": [{"higher_by_eV": {"HSE06": 0.23}, "net_spin_μB": 1, "structure": "One Sn lies 0.82 Å outwards and 1.17 Å sideways from a site of Sn, with 2 O at 2.17 and 2.24 Å and 2 Sn at 2.88 and 3.30 Å. From it, that site's other neighbours are 2 O at 3.62 and 3.94 Å. One Sn lies 1.20 Å beyond the sheet's outer plane of atoms, with 1 O at 2.24 Å and 3 Sn at 2.88, 3.18 and 3.27 Å. The sheet bends by 0.3 Å across the cell."}]}, {"charge": -2, "method": "HSE06", "net_spin_μB": 0, "structure": "One Sn lies 2.21 Å beyond the sheet's outer plane of atoms, in a hollow, with 3 Sn at 2.84 and 3.04 (×2) Å. Of the host's atoms, these have drawn apart: O–Sn from 2.22 to 3.12 Å, O–Sn from 2.22 to 3.13 Å and O–Sn from 2.22 to 3.27 Å (×2). The sheet bends by 0.2 Å across the cell.", "Bader_charges_e": ["Sn -0.40"], "one_electron_levels_in_the_gap_eV": {"HSE06": ["0.04: filled, 62% on Sn, 38% on O", "0.11 (×2): filled, 60% on Sn, 40% on O", "0.15: filled, 62% on Sn, 38% on O", "1.53: filled, 87% on Sn, 13% on O", "1.84: filled, 86% on Sn, 14% on O", "3.54: empty, 78% on Sn, 22% on O", "3.78: empty, 75% on Sn, 25% on O", "3.94: empty, 73% on Sn, 27% on O"], "r²SCAN+rVV10 with spin–orbit coupling": ["0.04 (×4): filled", "0.13 (×4): filled", "0.17 (×2): filled", "1.44 (×2): filled", "1.74 (×2): filled", "3.03 (×2): empty", "3.26 (×2): empty"]}, "charge_correction_eV": 3.07, "nearest_atoms": ["Sn 0.00 0.00 3.50", "Sn -1.19 -1.19 1.22", "Sn -1.01 2.20 1.66", "Sn 2.20 -1.01 1.66", "O -1.25 0.66 0.06", "O 0.66 -1.26 0.06"], "next_states_found": [{"higher_by_eV": {"HSE06": 0.14}, "net_spin_μB": 0, "structure": "One Sn lies 1.13 Å outwards and 0.74 Å sideways from a site of Sn, with 1 O at 2.31 Å and 2 Sn at 2.81 and 3.30 Å. From it, that site's other neighbours are 3 O at 3.50 (×2) and 4.15 Å. One Sn lies 2.61 Å beyond the sheet's outer plane of atoms, bridging two atoms, with 2 Sn at 2.78 and 2.81 Å. The sheet bends by 0.2 Å across the cell."}, {"higher_by_eV": {"HSE06": 0.51}, "net_spin_μB": 2, "structure": "One Sn lies 2.33 Å beyond the sheet's outer plane of atoms, in line with a site of Sn on the sheet's far side along the normal, with 1 Sn at 2.92 Å. Of the host's atoms, these have drawn apart: O–Sn from 2.22 to 3.41 Å (×2). The sheet bends by 0.3 Å across the cell."}]}], "lowest_neutral_shapes_of_the_search": [{"method": "r²SCAN+rVV10, roughly, in the small cell", "above_the_lowest_eV": 0.0, "net_spin_μB": 0, "structure": "One Sn lies 2.08 Å beyond the sheet's outer plane of atoms, with 3 Sn at 2.91, 2.94 and 3.20 Å. Of the host's atoms, these have drawn apart: O–Sn from 2.21 to 3.32 Å and O–Sn from 2.21 to 3.35 Å. The sheet bends by 0.2 Å across the cell."}, {"method": "r²SCAN+rVV10, roughly, in the small cell", "above_the_lowest_eV": 0.08, "net_spin_μB": 0, "structure": "One Sn lies 2.25 Å beyond the sheet's outer plane of atoms, in line with a site of O along the normal, with 2 Sn at 2.86 Å. The sheet bends by 0.2 Å across the cell."}, {"method": "r²SCAN+rVV10, roughly, in the small cell", "above_the_lowest_eV": 0.12, "net_spin_μB": 0, "structure": "One Sn lies 0.78 Å beyond the sheet's outer plane of atoms, bridging two atoms, with 2 O at 2.19 Å and 4 Sn at 2.91, 3.26 (×2) and 3.32 Å. One Sn lies 0.79 Å beyond the sheet's outer plane of atoms, bridging two atoms, with 2 O at 2.19 Å and 4 Sn at 2.91, 3.26 (×2) and 3.32 Å. A site of Sn is empty, and around it O–O is 2.70 (×2) and 2.89 (×2) Å, against 2.66 Å in the perfect sheet. The sheet bends by 0.3 Å across the cell."}, {"method": "r²SCAN+rVV10, roughly, in the small cell", "above_the_lowest_eV": 0.12, "net_spin_μB": 2, "structure": "One Sn lies 2.50 Å beyond the sheet's outer plane of atoms, leaning from its nearest atom, with 1 Sn at 2.82 Å."}], "run_times": ["r²SCAN+rVV10 single point in our DFT code (64 atoms): 26 s on 4 vCPUs (AMD EPYC).", "r²SCAN+rVV10 rough relaxations of the search, up to eight in turn, in our DFT code, 20 runs (65 atoms): 170 to 2,557 s each on 4 vCPUs (AMD EPYC, Intel Xeon).", "relaxations with a learned potential, and not DFT (65 atoms): 14 s on one shared H100.", "relaxations with the learned potential PET-MAD, and not DFT (65 atoms): 137 s on 16 vCPUs (AMD EPYC).", "r²SCAN+rVV10 single point in our DFT code, 7 runs (100 to 101 atoms): 32 to 161 s each on 16 vCPUs (AMD EPYC, Intel Xeon).", "r²SCAN+rVV10 relaxation in our DFT code, 14 runs (101 atoms): 86 to 244 s each on 16 vCPUs (AMD EPYC, Intel Xeon).", "HSE06 single point in our DFT code (100 atoms): 16 s on one H200.", "HSE06 relaxation in our DFT code, 20 runs (101 atoms): 11 to 30 s each on one H200.", "HSE06 search for a lower electronic state in our DFT code, 5 runs (101 atoms): 32 to 36 s each on one H200.", "r²SCAN+rVV10 search for a lower electronic state in our DFT code, 6 runs (101 atoms): 97 to 354 s each on 16 vCPUs (AMD EPYC, Intel Xeon).", "screened hybrid single point in our DFT code (100 atoms): 31 s on one H200.", "screened hybrid single point with a search for a lower electronic state in our DFT code, 5 runs (101 atoms): 41 to 99 s each on one H200.", "rev-vdW-DF2 single point in our DFT code (100 atoms): 28 s on 16 vCPUs (AMD EPYC).", "rev-vdW-DF2 relaxation with a search for a lower electronic state in our DFT code, 5 runs (101 atoms): 92 to 299 s each on 16 vCPUs (Intel Xeon).", "r²SCAN+rVV10 spin–orbit single point in our DFT code (100 atoms): 14 s on one H100.", "r²SCAN+rVV10 spin–orbit single point with a search for a lower electronic state in our DFT code, 5 runs (101 atoms): 10 to 27 s each on one H200."]}